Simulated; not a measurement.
{"formula": "LuYO2(O2)", "space_group": "Cm", "property": "point defect", "of": {"defect": "S on O's site", "site": ["O", "2a", 0.5872, 0, 0.7842]}, "method": {"name": "r²SCAN supercell at one k-point, searched from several starting structures in PBEsol, corrected for its size, and set against HSE06's band edges", "program": "VASP 6.6.1, with our DFT code for the band edges and the permittivity, and pydefect 0.10.1 for the correction"}, "notes": ["Each charge's spin was chosen at a k-point that splits degenerate levels, and in PBEsol unless another came close there, so a higher one may be the true one. An electron that might trap itself beside it wasn't sought. Only the nearest neighbours are listed, so longer bonds may be left out.", "The remaining notes are on the crystal's structure and ground state.", "The gap in r²SCAN is typically 20 to 30% too narrow, by our tests."], "caution": "Some of these results are doubtful; see the notes after them.", "values": {"stable_charges": null, "transition_levels": null, "formation_energy_with_fermi_level_at_valence_band_top_eV": null, "formation_energy_with_fermi_level_in_mid_gap_eV": null}, "structure": {"cell": {"a": 6.77, "b": 3.65, "c": 6.103, "beta": 96.04}, "sites": [["Lu", "2a", 0, 0, 0], ["Y", "2a", 0.3635, 0, 0.457], ["O", "2a", 0.0346, 0, 0.3693], ["O", "2a", 0.327, 0, 0.0773], ["O", "2a", 0.5872, 0, 0.7842], ["O", "2a", 0.7745, 0, 0.6817]], "relaxed_in": "r²SCAN", "starting_structure": "a calculated one from the Alexandria database"}, "ground_state": {"method": "r²SCAN", "program": "our DFT code", "energy_above_hull_meV_per_atom": 17, "magnetic_order": "none"}, "notes_on_the_results": {"notes": ["Charges from +2 to −4 were calculated, in a supercell of 66 atoms whose images lie 9.5 Å apart. There, at one mean-value k-point, away from Γ, VASP relaxed 25 defect structures with PBEsol, and then, with r²SCAN, the best at each charge that the defect held. A relaxation stops, often at its first step in the second functional, once it is predicted to gain under 4 meV more in the first or 8 meV in the second, and that gain is counted. One that runs out of steps may have up to 50 meV left. The size correction (after Kumagai and Oba) uses a static permittivity of 10.4 to 11.6 by axis. Of three sites it is on the one that is lowest at a charge of 0, by 0.12 and 2.49 eV in PBEsol. Its other charges were started only there, and on another site its levels may differ. Of the four sites that O has, only three were calculated.", "The band edges are HSE06's, by our DFT code, 5.9 eV apart. Aligned by the mean electrostatic potential, HSE06's valence-band top lies 0.90 eV below r²SCAN's, and its conduction-band bottom 0.61 eV above r²SCAN's, whose gap is 4.35 eV with the supercell's settings. Unless it is said below, a deep level stays put while those edges move, so its depth changes by that edge's shift.", "The defect's levels aren't settled, since at a charge of −1, −2 and −4 a run didn't finish or didn't settle.", "The study goes on without counting those runs of the defect, so none of the numbers below is settled. That leaves no calculated state at a charge of −4, though one there may be stable. It may lie far lower, so any formation energy below may be far too high, and any charge beyond those that were calculated is a guess. As the Fermi level rises through the gap, the defect's charge goes from +2 to +1, then 0, then −1, then −2, then −3. (+2/+1) lies 0.61 eV above the valence-band top and 5.25 eV below the conduction-band bottom. (+1/0) lies 1.17 eV above the valence-band top and 4.68 eV below the conduction-band bottom. (0/−1) lies 2.79 eV above the valence-band top and 3.06 eV below the conduction-band bottom. (−1/−2) lies 3.29 eV above the valence-band top and 2.56 eV below the conduction-band bottom. (−2/−3) lies 3.42 eV above the valence-band top and 2.44 eV below the conduction-band bottom.", "At a charge of 0, it has 1 O at 1.64 Å, where O had 1 O at 1.47 Å. At a charge of −1, with one unpaired electron and 85% of the atoms' spin on two O, it has 1 O at 1.64 Å, where O had 1 O at 1.47 Å. At a charge of +1, with one unpaired electron and 52% of the atoms' spin on one S and one O, it has 1 O at 1.58 Å, where O had 1 O at 1.47 Å. At a charge of +2, with two unpaired electrons and 44% of the atoms' spin on one S and one O, it has 1 O at 1.55 Å, where O had 1 O at 1.47 Å. At a charge of −2, with two unpaired electrons and 85% of the atoms' spin on four O, it has 1 O at 1.64 Å, where O had 1 O at 1.47 Å.", "Formation energy, not settled: 9.17 eV with the Fermi level in mid-gap (7.53 eV at the valence-band top and 1.24 eV at the conduction-band bottom), with chemical potentials, counted from the elements at 0 K, of −7.18 eV for S and 0.00 eV for O, in equilibrium with solid Y₂O₂(O₂) (structure by analogy) and solid Y₂O₂(SO₄) (structure by analogy). By these energies the crystal can't form from O₂ at 1000 K and 1 bar (−1.10 eV for O), so, of the growths that its competing phases allow, the one that needs the least of that gas is taken, whether or not it is the best. These energies put the crystal 14 meV per atom above its competing phases of other formulas, which is within the functional's error, so it is taken as level with them, which narrows the chemical potentials' range or fixes them.", "At a charge of 0 the defect can capture an electron from the conduction-band bottom, which frees 3.06 eV. Its luminescence isn't settled, since with the atoms held the charge of −1 didn't stay on the defect, so these numbers are only for information. The atoms then move, by 2.7 amu^½ Å in mass-weighted distance, and give 2.68 eV to phonons, so the emission peaks at 0.38 eV. Of that relaxation, 0.30 eV is the correction for the cell's size, mostly for the ions' polarisation beyond it. The motion and its forces are only those within the cell. By the forces that set off that motion, the phonons' mean energy is 35 meV, and so the Huang–Rhys factor is 76. That makes the band 0.72 eV wide at half its height in the cold, and 0.94 eV at 300 K. The two states' parabolas cross 0.01 eV up, which is the classical barrier to capture without light. Any error in HSE06's gap passes into these energies.", "At a charge of −1, −2 and −4 at least one starting structure didn't settle, or rearranged the whole cell, and is left out."], "on_the_method": {"known_error": "This sort of defect wasn't checked systematically, but donors' levels deeper than 0.1 eV were 0.4 eV from measured ones on average, and anion vacancies' 0.6 eV; formation energies were 0.5 eV off for Schottky and Frenkel pairs, nearly all in halides, and a like calculation of neutral oxygen vacancies was 0.8 eV off."}}, "run_times": {"this_property": ["Our DFT code, r²SCAN single point (6 atoms, 128 k-points): 10 s on 4 vCPUs (Intel Xeon Platinum 8488C).", "Our DFT code, HSE06 single point with band energies (6 atoms, 75 k-points, bands at 8 k-points): 32 s on 16 vCPUs (AMD EPYC).", "Our DFT code, r²SCAN single point with band energies (6 atoms, 256 k-points, bands at 4 k-points): 7 s on 4 vCPUs (Intel Xeon 6975P-C).", "Our DFT code, r²SCAN DFPT Γ-point phonons, permittivity and Born charges with their ground state (6 atoms, 128 k-points, further k-points of its own for the field's response): 22 s on 4 vCPUs (Intel Xeon 6975P-C).", "pydefect, finite-size charge corrections, 36 runs: 2 to 5 s each on 4 vCPUs, summing to 93 s.", "Its runs, timed or not, include those on the perfect crystal, and any on an element, but not those behind its hull of competing phases."]}}